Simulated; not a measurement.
{"material": "amorphous Hf₈₈Te₁₂ oxide", "nominal_atomic_percent": {"Hf": 29.33, "O": 66.67, "Te": 4.0}, "how_its_cells_were_made": "The learned potential PET-MAD-S 1.6 cooled 6 melts of about 99 atoms (starting temperature 4100 to 4500 K) at 89 to 99 K/ps, with its pressure corrected to DFT's, to 45% of their starting temperature, and then to 300 K in a few ps. VASP, in r²SCAN+rVV10 without spin, then relaxed each glass's atoms and volume at 0 K. Springs kept the hot anions from pairing. So fast a quench leaves more disorder than a real glass has, and the composition may really crystallise or unmix.", "cells": 6, "density": {"method": "The volume that VASP's r²SCAN+rVV10 gave after the learned potential's quench.", "known_error": "It was 4% from the measured density (root mean square) in 45 oxide glasses and dense films.", "g_per_cm3": 8.74}, "thermal_conductivity": {"method": "Calculated by the harmonic theory of Allen and Feldman, in r²SCAN+rVV10 without spin, by our plane-wave PAW DFT code. That relaxed each cell's atoms again at its volume, to 0.003 eV/Å, and found its force constants by perturbation theory, at 500 eV and Γ. They were interpolated to 4×4×4 wavevectors, with the long-ranged forces of the Born charges. A mode's diffusivity sums its couplings to the others by the heat flux, and we gave that sum's delta function a Gaussian's standard deviation of 1.1 meV, which is four spacings of the lower half of the modes. The modes have Bose–Einstein statistics, and the structure is frozen at every temperature. Anharmonicity, the long free paths of sound waves, any electrons' heat and a film's interfaces are left out.", "known_error": "It usually reads low, and it failed its check on films. For about 55 bulk oxide glasses at room temperature, it gave a median 0.8 of the measured value, and 0.65 to 1.1 for eight in ten. About a quarter of those were measured as diffusivities, which we multiplied by our own heat capacities. For 19 oxide and nitride films the median was 0.8 too, but that range was 0.5 to 1.6, and it predicted the changes between one laboratory's films no better than assuming none. In–Zn and In–Ga–Zn oxides read 0.45 to 0.75, and no oxide of Hf or Zr could be checked. Other temperatures are nearly unchecked, and the cold values can be much lower still, as Si₃N₄'s was at 100 K.", "numerical_tests": "In tests on three to fourteen oxide cells each, other k-points, a higher cutoff or HSE06 moved the value at 300 K by under 2%. Twice the atoms moved Al₂O₃'s by 2%, and SiO₂'s by −1 ± 8%. VASP's force constants, with our own sum, agreed within 3% in two cells.", "cautions": ["Some of these results are doubtful; see the notes after them."], "at_300_k_w_per_m_k": 0.779, "its_standard_error_over_the_cells": 0.02, "by_cell_at_300_k_w_per_m_k": {"1": 0.766, "2": 0.824, "3": 0.786, "4": 0.716, "5": 0.822, "6": 0.762}, "thermal_diffusivity_at_300_k_mm2_per_s": 0.32, "by_temperature_w_per_m_k": {"100 K": 0.384, "150 K": 0.528, "200 K": 0.639, "250 K": 0.72, "300 K": 0.779, "400 K": 0.854, "500 K": 0.895, "600 K": 0.92}, "notes_on_the_results": {"cautions": ["In cell 3, some interpolated modes away from Γ are imaginary, and are left out."]}}, "minimum_thermal_conductivity": {"method": "Cahill and Pohl's formula, for comparison, with the speeds of sound from Voigt's averages of VASP's r²SCAN+rVV10 elastic constants. For those a learned potential proposed how the ions follow a strain.", "known_error": "For about 75 oxides and nitrides, the value at 300 K was a median 1.0 times the measured one, and 0.7 to 1.6 for eight in ten. Such cells' Young's moduli average about a fifth under the measured ones, so the speeds are probably a tenth low.", "longitudinal_and_transverse_speeds_km_per_s": [4.41, 2.33], "at_300_k_w_per_m_k": 0.84, "at_high_temperature_w_per_m_k": 0.92}, "thermodynamics": {"method": "Our harmonic sums over the same r²SCAN+rVV10 modes of our DFT code, at constant volume.", "known_error": "They weren't checked against measurements. They leave out anharmonicity, expansion, the glass transition and the configurational entropy.", "heat_capacity_j_per_g_k": {"100 K": 0.121, "150 K": 0.178, "200 K": 0.222, "250 K": 0.255, "300 K": 0.279, "400 K": 0.31, "500 K": 0.327, "600 K": 0.338}, "vibrational_entropy_at_300_k_j_per_k_and_mole_of_atoms": 20.9, "zero_point_energy_mev_per_atom": 66.6}, "vibrations": {"method": "Our sums over the same harmonic r²SCAN+rVV10 modes and Allen–Feldman diffusivities of our DFT code, with the cells pooled. A participation ratio is 1 where all atoms share a mode's energy equally.", "known_error": "They weren't checked against measurements. In four cells of various glasses, VASP's wavenumbers agreed within about 5 cm⁻¹ (root mean square). So small a cell describes the lowest band poorly, and overstates a localised mode's participation ratio.", "columns": ["per cent of the modes", "their mean diffusivity in mm²/s", "per cent of the conductivity at 300 K", "their mean participation ratio at Γ", "per cent of the infrared intensity at Γ, by the Born charges of every cell"], "by_wavenumber_per_cm": {"0 to 50": [2.3, 0.707, 6.5, 0.19, 0.2], "50 to 100": [9.0, 0.423, 15.4, 0.25, 0.8], "100 to 150": [10.5, 0.357, 14.9, 0.28, 1.8], "150 to 200": [9.3, 0.305, 10.9, 0.32, 3.2], "200 to 250": [8.1, 0.234, 7.1, 0.35, 5.9], "250 to 300": [6.3, 0.257, 5.8, 0.33, 12.0], "300 to 350": [6.7, 0.289, 6.5, 0.32, 14.0], "350 to 400": [6.8, 0.301, 6.4, 0.33, 13.9], "400 to 450": [7.0, 0.311, 6.4, 0.32, 12.5], "450 to 500": [6.5, 0.3, 5.3, 0.31, 8.8], "500 to 550": [6.2, 0.287, 4.4, 0.28, 7.9], "550 to 600": [5.2, 0.284, 3.3, 0.27, 5.4], "600 to 650": [4.3, 0.282, 2.5, 0.24, 4.4], "650 to 700": [3.4, 0.31, 2.0, 0.26, 3.1], "700 to 750": [3.2, 0.277, 1.5, 0.22, 2.0], "750 to 800": [3.0, 0.195, 0.8, 0.16, 1.9], "800 to 850": [1.7, 0.106, 0.2, 0.09, 1.4], "850 to 900": [0.7, 0.059, 0.0, 0.04, 0.9]}}, "dielectric_response": {"method": "Perturbation theory in r²SCAN+rVV10 by our DFT code, on a shifted 2×2×2 mesh, with the ions' part from the harmonic modes at Γ. One soft mode can dominate that part in a cell, so these are medians over every cell.", "known_error": "These weren't themselves checked against measurements. In 356 oxide cells both constants were a median 2% above those of a method in VASP, whose static constant erred by about 25% against measured oxides. That one was 1.6 to 1.8 times too high for five of nine films with much La or Zr, and only 0.4 to 0.6 of the four highest measured constants, those of Nb₂O₅, SrTa₂O₆, LaLuO₃ and a bismuth borate.", "electronic_dielectric_constant": 4.35, "static_dielectric_constant": 20.0, "mean_born_charges_e": {"Hf": 5.02, "O": -2.45, "Te": 4.23}}, "run_times": ["r²SCAN+rVV10 relaxation, perturbation theory with a field and Allen–Feldman sums in our DFT code, 6 runs (99 atoms): 810 to 916 s each on 16 vCPUs (AMD EPYC)."]}